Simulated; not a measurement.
{"material": "amorphous SiO₂/largely crystalline HfO₂ with an oxide layer of 75% V and 25% Be", "family": "dipole layers between amorphous silica and largely crystalline hafnia", "design": {"dopant": "Be", "codopant": "V", "share": 75}, "added_cations_1e14_per_cm2": {"Be": 1.81, "V": 5.44}, "method": "Learned potentials made this structure. NEP89 quenched the two films, and PET-MAD relaxed them, and then, with every mass set to 25 u, melted the middle of the stack at 5000 K, held it at 3200 K for 4.5 ps, cooled it to 1400 K in 9 ps and then to 100 K, and relaxed it. r²SCAN at 500 eV (PAW, Γ point, dipole correction) then relaxed it for up to 12 steps, towards 0.12 eV/Å. Atoms tagged 0 stayed where the potentials put them, and those tagged 2 moved as one body. The undoped stacks' and crystalline oxides' values were calculated beforehand in the DFT code, with the same PAW files. A threshold shift is the vacuum step of a blank, which is the same stack with a layer of HfO₂, less this stack's.", "check_against_measurements": "This method missed its check: for six elements, differences between mean shifts were 0.32 V off, where 0.25 was allowed and predicting no change gives 0.44. That supports a large change's direction, and not its size. The other quantities are unchecked. No measured shift was compared for Be. No measured shift was compared for V.", "limits": "There is no silicon channel, gate metal or fixed charge, and the layer was put at the interface by hand. The potentials have no explicit long-range electrostatics. PET-MAD's energies favour large dipoles more than r²SCAN's do, so it probably exaggerates differences between layers. The slab's free faces can set its gap. The melt's height is fixed by an assumed volume for each oxide, which the added thickness mostly repeats.", "note": "This is one small glass. Its step scatters from glass to glass by 0.6 to 1.2 V, depending on the layer, so only the mean of many is a prediction. A state's shares are as the DFT code divides it among the atoms, and another division would give other shares.", "zero_of_the_shifts": "The blank only adds HfO₂ to HfO₂, which should shift nothing, yet its vacuum step lies 0.26 ± 0.05 V from that of the stack with no layer, for an unknown cause. So the zero of these shifts is unsure by about that much, and those from the blank were mostly more negative than the measured ones.", "threshold_shift_of_all_cells_V": {"mean": 0.0, "standard_error": 0.072, "cells": 127, "mean_from_the_stack_with_no_layer": 0.265}, "r2SCAN": {"vacuum_step_hafnia_less_silica_eV": -0.804, "slab_gap_eV": 1.73, "highest_filled_state_shares": {"O": 0.95, "Si": 0.0, "Hf": 0.05, "V": 0.0, "Be": 0.0}, "lowest_empty_state_shares": {"O": 0.22, "Si": 0.0, "Hf": 0.02, "V": 0.75, "Be": 0.01}, "threshold_shift_V": -0.74, "largest_force_left_eV_per_angstrom": 0.102, "dopants": {"Be": {"effective_coordination_number": 2.88, "oxygen_bond_angstrom": 1.547, "share_of_its_oxygens_on_Si": 0.33, "share_of_its_oxygens_on_Hf": 0.67}, "V": {"effective_coordination_number": 3.85, "oxygen_bond_angstrom": 1.719, "share_of_its_oxygens_on_Si": 0.39, "share_of_its_oxygens_on_Hf": 0.3}}, "Si_O_Si_bridges": 41, "oxygens_on_one_Si": 14, "O_O_bonds": 0}, "structure_from_the_learned_potentials": {"cell_angstrom": [10.5, 10.5, 29.0], "elements": "O Si Si Si O O O Si O O O O O O O Si O O Si Si O O Si O O Si O O Si O Si O Si O Si O O O Si O O O O O Si Si O O O Si O O O O Si O O Si O O O O O Si O Si O Si Si Si O O O O O Hf O Hf O O Hf Hf Hf Hf Hf O O O Hf O O O O Hf O Hf O O O O O O O O O O O O O Hf O Hf Hf O Hf Hf O O O O Hf Hf O O O Hf O O Hf O Hf Hf Hf O O O Hf O O O O Hf O O V Be O O Be V O O O V O O O V V O O O O O O V O O O", "tags": "1110101001101010110001001000111010000111111011110110101010000101001110101111211111112121212222212212122212221221222111112111222111222211221221211111111111111111111111111", "positions_angstrom": [[0.39, 8.453, 13.101], [4.842, 7.08, 11.78], [0.925, 7.062, 13.665], [6.634, 8.382, 7.263], [2.136, 5.02, 15.964], [3.826, 2.789, 8.578], [7.028, 9.509, 11.467], [9.465, 2.589, 8.03], [0.504, 2.255, 7.566], [0.393, 2.862, 14.89], [0.325, 8.05, 10.483], [0.215, 10.23, 7.524], [4.261, 1.332, 13.948], [9.564, 5.928, 5.843], [5.61, 7.601, 10.484], [0.152, 10.073, 5.888], [1.552, 1.855, 12.332], [5.601, 3.294, 12.944], [8.408, 1.641, 5.594], [4.251, 2.934, 7.038], [5.741, 6.997, 7.264], [6.328, 1.699, 17.829], [5.97, 5.375, 7.185], [7.142, 5.053, 6.122], [7.24, 4.372, 11.069], [5.689, 0.572, 5.856], [8.088, 7.968, 6.719], [10.138, 7.206, 8.153], [2.086, 0.919, 11.113], [0.65, 5.907, 12.572], [7.152, 3.599, 9.646], [8.391, 1.663, 7.228], [4.441, 2.49, 10.022], [6.766, 9.087, 8.705], [2.854, 0.858, 5.901], [1.548, 0.157, 5.229], [4.211, 0.313, 5.186], [1.229, 1.098, 9.728], [9.751, 7.122, 9.725], [4.141, 3.864, 10.88], [6.034, 2.41, 9.845], [5.613, 5.865, 12.503], [1.506, 4.311, 10.805], [4.683, 4.481, 6.738], [6.944, 8.51, 10.219], [3.7, 8.115, 14.249], [3.389, 6.434, 11.312], [8.598, 2.782, 9.462], [3.076, 2.492, 5.976], [5.127, 2.636, 14.319], [9.836, 5.587, 10.286], [6.43, 4.784, 8.621], [8.248, 7.557, 10.095], [9.149, 4.119, 7.634], [6.52, 4.538, 12.483], [2.651, 0.53, 7.512], [4.591, 8.2, 12.899], [9.586, 7.378, 6.62], [9.504, 0.503, 5.195], [8.792, 3.213, 5.195], [6.974, 1.133, 5.005], [3.641, 1.287, 10.755], [6.045, 9.573, 6.35], [3.613, 0.378, 15.103], [5.433, 1.809, 6.892], [8.686, 4.574, 6.14], [9.545, 10.095, 11.586], [0.344, 9.173, 11.659], [0.091, 4.851, 11.491], [1.196, 0.878, 8.145], [7.474, 1.488, 12.142], [10.424, 8.464, 5.723], [8.739, 2.405, 20.36], [9.085, 3.516, 18.016], [0.759, 2.395, 17.502], [6.835, 1.994, 19.687], [10.181, 1.311, 22.18], [2.362, 5.848, 17.667], [4.942, 8.279, 20.385], [0.974, 5.205, 19.036], [4.899, 8.601, 17.275], [6.834, 8.84, 19.722], [10.064, 10.404, 20.224], [7.337, 5.628, 18.617], [6.681, 5.09, 23.568], [3.277, 7.688, 18.128], [4.932, 9.042, 23.933], [3.382, 2.417, 17.94], [4.932, 7.674, 22.462], [4.119, 4.982, 17.939], [3.177, 3.839, 21.983], [6.681, 6.557, 22.174], [10.184, 3.839, 21.986], [10.18, 5.088, 23.571], [3.179, 1.31, 22.177], [6.984, 0.486, 16.153], [4.928, 3.792, 23.933], [1.434, 9.038, 23.934], [10.001, 9.036, 19.006], [10.18, 6.558, 22.178], [8.863, 1.44, 16.402], [1.433, 3.792, 23.945], [1.43, 0.981, 23.995], [8.431, 0.985, 23.994], [4.914, 1.917, 20.364], [8.427, 6.236, 23.992], [6.688, 3.837, 21.985], [4.932, 0.983, 23.987], [6.377, 3.913, 19.055], [4.931, 2.424, 22.462], [6.688, 9.087, 21.979], [10.251, 3.734, 19.748], [1.43, 7.673, 22.46], [1.43, 6.235, 23.992], [8.432, 7.675, 22.46], [10.19, 6.993, 19.325], [6.273, 2.289, 15.41], [8.304, 7.69, 20.322], [1.353, 2.485, 20.308], [1.404, 7.624, 20.358], [10.181, 10.335, 23.566], [3.017, 8.774, 19.854], [1.649, 10.432, 20.029], [2.466, 1.142, 15.86], [3.183, 6.559, 22.178], [6.683, 10.338, 23.564], [10.183, 9.088, 21.978], [4.557, 7.684, 15.555], [3.091, 1.434, 19.64], [7.892, 0.102, 19.908], [1.43, 2.426, 22.469], [8.433, 2.428, 22.467], [3.18, 10.335, 23.564], [8.436, 3.793, 23.944], [9.582, 1.135, 13.519], [6.695, 9.54, 17.668], [3.18, 5.087, 23.569], [6.684, 1.309, 22.175], [0.696, 7.257, 17.476], [4.933, 6.235, 23.995], [8.434, 9.042, 23.936], [5.184, 3.482, 17.299], [3.18, 9.087, 21.978], [8.826, 6.688, 17.736], [9.823, 2.794, 16.627], [2.199, 2.082, 16.959], [2.507, 7.057, 13.99], [7.573, 4.712, 13.692], [2.99, 4.463, 14.883], [0.123, 2.345, 13.313], [8.964, 5.319, 19.899], [6.17, 7.234, 18.417], [4.896, 10.362, 16.032], [7.851, 5.222, 15.334], [4.288, 3.68, 15.297], [9.895, 3.62, 12.252], [7.416, 10.328, 14.273], [9.781, 7.474, 16.342], [8.008, 0.083, 12.588], [0.117, 6.732, 14.992], [6.72, 4.893, 16.683], [9.507, 9.019, 16.163], [9.246, 4.421, 15.752], [3.91, 10.21, 18.742], [8.097, 6.849, 15.344], [2.935, 4.788, 11.652], [1.812, 9.892, 11.519], [2.882, 4.408, 13.27], [2.994, 9.545, 14.454]]}, "structure_after_r2SCAN": {"cell_angstrom": [10.5, 10.5, 29.0], "elements": "O Si Si Si O O O Si O O O O O O O Si O O Si Si O O Si O O Si O O Si O Si O Si O Si O O O Si O O O O O Si Si O O O Si O O O O Si O O Si O O O O O Si O Si O Si Si Si O O O O O Hf O Hf O O Hf Hf Hf Hf Hf O O O Hf O O O O Hf O Hf O O O O O O O O O O O O O Hf O Hf Hf O Hf Hf O O O O Hf Hf O O O Hf O O Hf O Hf Hf Hf O O O Hf O O O O Hf O O V Be O O Be V O O O V O O O V V O O O O O O V O O O", "tags": "1110101001101010110001001000111010000111111011110110101010000101001110101111211111112121212222212212122212221221222111112111222111222211221221211111111111111111111111111", "positions_angstrom": [[0.712, 8.414, 13.099], [4.954, 7.042, 11.711], [1.295, 7.036, 13.647], [6.634, 8.382, 7.263], [2.545, 5.106, 16.013], [3.826, 2.789, 8.578], [7.197, 9.506, 11.442], [9.465, 2.589, 8.03], [0.504, 2.255, 7.566], [0.934, 2.796, 14.927], [0.453, 8.026, 10.47], [0.215, 10.23, 7.524], [4.566, 1.272, 14.121], [9.564, 5.928, 5.843], [5.787, 7.511, 10.446], [0.152, 10.073, 5.888], [1.736, 1.808, 12.283], [5.904, 3.234, 12.987], [8.408, 1.641, 5.594], [4.251, 2.934, 7.038], [5.741, 6.997, 7.264], [6.845, 1.728, 17.822], [5.97, 5.375, 7.185], [7.142, 5.053, 6.122], [7.315, 4.396, 11.024], [5.689, 0.572, 5.856], [8.088, 7.968, 6.719], [10.138, 7.206, 8.153], [2.225, 0.873, 11.046], [0.995, 5.91, 12.524], [7.198, 3.604, 9.622], [8.391, 1.663, 7.228], [4.522, 2.472, 9.982], [6.766, 9.087, 8.705], [2.854, 0.858, 5.901], [1.548, 0.157, 5.229], [4.211, 0.313, 5.186], [1.276, 1.079, 9.728], [9.855, 7.11, 9.736], [4.275, 3.801, 10.915], [6.109, 2.389, 9.78], [5.579, 5.765, 12.473], [1.694, 4.268, 10.792], [4.683, 4.481, 6.738], [7.054, 8.502, 10.2], [4.091, 8.065, 14.207], [3.492, 6.432, 11.241], [8.65, 2.781, 9.469], [3.076, 2.492, 5.976], [5.422, 2.61, 14.379], [9.984, 5.59, 10.338], [6.43, 4.784, 8.621], [8.364, 7.564, 10.085], [9.149, 4.119, 7.634], [6.656, 4.562, 12.468], [2.651, 0.53, 7.512], [4.811, 8.241, 12.765], [9.586, 7.378, 6.62], [9.504, 0.503, 5.195], [8.792, 3.213, 5.195], [6.974, 1.133, 5.005], [3.768, 1.225, 10.676], [6.045, 9.573, 6.35], [4.055, 0.268, 15.319], [5.433, 1.809, 6.892], [8.686, 4.574, 6.14], [9.783, 10.065, 11.679], [0.568, 9.117, 11.661], [0.318, 4.862, 11.496], [1.196, 0.878, 8.145], [7.772, 1.491, 12.059], [10.424, 8.464, 5.723], [9.408, 2.566, 20.214], [9.629, 3.943, 17.84], [1.218, 2.611, 17.574], [7.457, 2.087, 19.648], [10.849, 1.558, 22.103], [2.96, 6.065, 17.601], [5.614, 8.391, 20.28], [1.62, 5.434, 18.976], [5.738, 8.223, 17.041], [7.49, 8.943, 19.626], [10.729, 10.656, 20.152], [8.136, 5.566, 18.496], [7.349, 5.337, 23.491], [4.017, 7.96, 17.982], [5.6, 9.289, 23.856], [3.906, 2.666, 17.963], [5.6, 7.921, 22.385], [4.758, 5.25, 17.747], [3.844, 4.086, 21.905], [7.348, 6.805, 22.097], [10.852, 4.086, 21.908], [10.848, 5.335, 23.494], [3.847, 1.557, 22.1], [7.429, 0.546, 16.19], [5.596, 4.04, 23.856], [2.101, 9.286, 23.857], [10.648, 9.267, 18.947], [10.848, 6.805, 22.101], [9.305, 1.667, 16.418], [2.101, 4.039, 23.868], [2.098, 1.228, 23.918], [9.098, 1.232, 23.917], [5.572, 2.283, 20.331], [9.095, 6.484, 23.915], [7.356, 4.084, 21.908], [5.6, 1.23, 23.91], [7.002, 4.0, 18.914], [5.599, 2.671, 22.384], [7.356, 9.334, 21.902], [10.918, 3.898, 19.578], [2.098, 7.92, 22.383], [2.098, 6.482, 23.915], [9.099, 7.922, 22.383], [10.855, 7.242, 19.318], [6.596, 2.314, 15.457], [9.018, 7.912, 20.284], [1.966, 2.731, 20.265], [2.095, 7.861, 20.261], [10.849, 10.582, 23.488], [3.733, 9.031, 19.758], [2.252, 10.673, 20.024], [2.975, 1.009, 16.202], [3.85, 6.806, 22.101], [7.351, 10.586, 23.487], [10.851, 9.335, 21.901], [5.112, 7.47, 15.319], [3.737, 1.701, 19.723], [8.458, 0.246, 19.795], [2.098, 2.673, 22.392], [9.101, 2.675, 22.39], [3.848, 10.582, 23.487], [9.104, 4.04, 23.867], [9.84, 1.239, 13.563], [7.309, 9.511, 17.569], [3.848, 5.335, 23.492], [7.352, 1.557, 22.098], [1.388, 7.536, 17.39], [5.6, 6.482, 23.918], [9.102, 9.289, 23.858], [5.696, 3.595, 17.268], [3.848, 9.334, 21.9], [9.506, 6.919, 17.708], [10.329, 2.977, 16.52], [2.689, 2.17, 17.087], [2.878, 7.03, 13.943], [7.767, 4.998, 13.544], [3.317, 4.482, 14.902], [0.425, 2.382, 13.339], [9.643, 5.494, 19.852], [6.924, 7.172, 18.372], [5.421, 10.199, 16.085], [8.289, 5.351, 15.173], [4.619, 3.717, 15.294], [10.143, 3.675, 12.345], [7.715, 10.384, 14.238], [10.415, 7.648, 16.342], [8.215, 0.067, 12.544], [0.557, 6.698, 15.008], [7.257, 4.951, 16.524], [10.09, 9.17, 16.029], [9.653, 4.382, 15.427], [4.607, 10.592, 18.994], [8.591, 6.953, 15.345], [3.101, 4.778, 11.686], [2.018, 9.836, 11.437], [3.057, 4.363, 13.301], [3.409, 9.449, 14.648]]}, "run_times": ["melt and quench of 2 cells with the learned potential PET-MAD, 64 runs (169 atoms): 3,076 to 5,686 s each on 4 vCPUs (AMD EPYC, Intel Xeon).", "r²SCAN relaxation, 127 runs (169 atoms): 107 to 1,197 s each on 16 vCPUs (AMD EPYC, Intel Xeon).", "HSE06 single point, 4 runs (169 atoms): 589 to 665 s each on 16 vCPUs (AMD EPYC)."]}